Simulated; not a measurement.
{"formula": "Th2Se3", "space_group": "Pnma", "property": "band gap", "method": {"name": "HSE06, without phonons or spin–orbit coupling", "program": "dft", "known_error": "In our tests HSE06 left no gap in two magnets that are measured to have one of about 1 eV or more."}, "notes": ["The calculation keeps the crystal's symmetry, so it could miss a gap that needs orbitals or charges to order, or atoms to pair."], "caution": "The crystal's structure or ground state is in some doubt; see the notes after the results.", "values": {"band_gap_eV": 0.0}, "structure": {"cell": {"a": 11.304, "b": 4.039, "c": 11.448}, "sites": [["Th", "4c", 0.023, 0.25, 0.1843], ["Th", "4c", 0.1979, 0.25, 0.5157], ["Se", "4c", 0.1225, 0.25, 0.9442], ["Se", "4c", 0.2835, 0.25, 0.205], ["Se", "4c", 0.4466, 0.25, 0.8779]], "relaxed_in": "r²SCAN+rVV10", "starting_structure": "a calculated one from the Materials Project"}, "ground_state": {"method": "r²SCAN+rVV10", "program": "dft", "energy_above_hull_meV_per_atom": 0, "band_gap_eV": 0.0, "band_gap_with_spin_orbit_eV": 0.0, "magnetic_order": "ferromagnetic", "kind_of_order_is_decided_in_this_method": false}, "notes_on_the_results": {"notes": ["Neither spin has a gap at the Fermi level in HSE06.", "Most of the net moment is lost in this run of HSE06.", "The remaining notes are on the crystal's structure and ground state.", "The magnetic order is undecided, since a rougher run with opposed spins, which are slight within the atomic spheres, ended near or below parallel spins and wasn't followed up. DFT often gives a metal weak moments that the real one lacks, so this one's may not be real."]}, "run_times": {"this_property": ["HSE06 single point with band energies (20 atoms, 32 k-points, bands at 3 k-points, spin-polarised): 2.5 min on 32 vCPUs (AMD EPYC)."]}}